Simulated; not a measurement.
{"formula": "KLiHg2F8", "space_group": "P-1", "property": "refractive index and optical absorption", "method": {"name": "r²SCAN by independent particles, moved to HSE06's gap, without excitons, local fields, phonons or spin–orbit coupling", "program": "dft", "known_error": "We have no test on magnets, and in our tests on 54 other crystals with direct gaps over 1.2 eV, it missed the refractive index measured below the gap by 3% on average."}, "notes": ["The onsets share the error of HSE06's gap. We have no test on such magnets, and in our tests on 44 magnetic insulators of 3d metals HSE06 missed the measured gap by 0.7 eV on average.", "The remaining notes are on the crystal's structure and ground state.", "r²SCAN can choose the wrong magnetic order, or give one to a crystal that really has none."], "caution": "Some of these results are doubtful; see the notes after them.", "structure": {"cell": {"a": 4.502, "b": 5.171, "c": 7.766, "alpha": 85.33, "beta": 90.27, "gamma": 86.25}, "sites": [["K", "1a", 0, 0, 0], ["Li", "1b", 0, 0, 0.5], ["Hg", "2i", 0.4728, 0.4927, 0.2745], ["F", "2i", 0.1161, 0.7524, 0.3057], ["F", "2i", 0.1526, 0.756, 0.7285], ["F", "2i", 0.35, 0.2505, 0.4822], ["F", "2i", 0.4425, 0.2738, 0.9435]], "relaxed_in": "r²SCAN", "starting_structure": "a calculated one from the Alexandria database"}, "values": {"refractive_index_at_long_wavelengths": 1.8, "electronic_permittivity": 3.23, "refractive_index_at_589_nm": 2.15, "refractive_index_at_589_nm_by_polarisation": {"at 50° from c": 1.5, "at 47° from c": 2.21, "at 37° from a": 2.6}, "birefringence_at_long_wavelengths": 0.508, "birefringence_at_589_nm": 1.1, "abbe_number": null, "onset_of_direct_absorption_at_1_per_μm_eV": 2.31, "onset_above_band_gap_eV": 0.01, "onset_of_direct_absorption_at_10_per_μm_eV": 2.31, "direct_absorption_at_589_nm_per_μm": 0, "efficiency_of_an_ideal_solar_cell_0.5_μm_thick_by_direct_absorption_percent": 6.3}, "ground_state": {"method": "r²SCAN", "program": "dft", "energy_above_hull_meV_per_atom": 44, "magnetic_order": "antiferromagnetic"}, "notes_on_the_results": {"notes": ["Every transition is moved up by 1.31 eV, which makes the least direct gap 2.31 eV, as in HSE06. That is also its band gap, to within 0.02 eV.", "The transition across r²SCAN's least direct gap is weak: its Kane energy 2|p|²/m is 0.04 eV, as a mean over polarisations. The first transition at that point whose mean Kane energy is 1 eV or more lies 2.82 eV higher. But absorption is strong just above that gap, so the transition across the least direct gap doesn't describe the edge.", "Some polarisation reaches 1 per μm at 2.31 eV, but from 2.56 to 3.40 eV none does, and only at 3.44 eV do they all. The first polarisation lies at 36° from a and the last at 20° from b, 67° apart. In between, the strongest absorption falls back to 0.00 per μm, at 2.65 eV.", "Up to 9 eV, the mean ε₂, smoothed by 0.1 eV, has peaks of 4.3 at 2.4 eV, 2.6 at 4.0 eV, 6.8 at 5.1 eV and 0.45 at 5.9 eV.", "The mean index doesn't rise from 656 nm to 486, where it is 1.99 and 1.08, so it has no Abbe number.", "Sunlight (AM1.5G) offers 9.0 mA/cm² above the band gap of 2.30 eV, of which a film 500 nm thick on a mirror, with no reflection at its front, absorbs 3.5. With only the radiative loss of a perfect absorber with that gap, a film's efficiency would be 6.3%. That is as uncertain as the absorption near the edge.", "The shift exceeds the gap that it corrects, so the strength of the absorption near the edge is uncertain. Where that absorption is strong, the index is uncertain too, even at long wavelengths. In a magnet one shift for all transitions is crude, and those within an ion's own shell, which colour many such crystals, are missing. If p, d or f levels of Hg form a band edge, spin–orbit coupling mixes them, which can brighten a weak or forbidden transition, though not one that parity forbids, and can shrink the spread between polarisations.", "A weaker band lies below the main absorption, and the onset at 1 per μm may be either's.", "The remaining notes are on the crystal's structure and ground state.", "At its size, the gap in r²SCAN is typically 20 to 40% too narrow, by our tests, and can be under half the real one."]}, "run_times": {"this_property": ["HSE06 single point with band energies (24 atoms, 24 k-points, bands at 12 k-points, spin-polarised): 94 s on 16 vCPUs (Intel Xeon).", "r²SCAN single point with independent-particle optics (24 atoms, 120 k-points, 60-point k-mesh for the optics, 184 bands, k·p interpolation between the k-points, spin-polarised): 41 s on 16 vCPUs (AMD EPYC).", "r²SCAN single point with independent-particle optics (24 atoms, 120 k-points, 1 k-point for the optics, 32 empty bands, spin-polarised): 46 s on 16 vCPUs (Intel Xeon).", "Together these used 48 vCPU-minutes."]}}